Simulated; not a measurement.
{"series": "On amorphous Al₂O₃ with 7.2 F per nm², one Al atom takes one Cl after another", "what_changes": "their number", "about": "These values are gathered from the members' own records, and the series may have further members that aren't given here. A pair of members is compared in the methods that have both. The methods disagree on it if two put it in opposite orders, each by more than any stated margin, and it's otherwise too close to tell if one is within that margin. Signs are counted likewise. A percentage is null where the mean size is within the margin. Agreement between methods doesn't show that they're right.", "quantities": [{"quantity": "the energy to take up the last ligand from its acid, in eV", "methods_and_checks": ["A model of a step in thermal atomic layer etching. Materials and reagents are varied systematically, so this pair needn't be a known or workable etch. Each value is the energy of its equation's right side less the left, so a large positive one is a very unfavourable step. What isn't in square brackets is a gas. Each gas is the one written molecule, though some would condense or form dimers, as those of Al and Ga do strongly. Plane-wave PAW DFT, with no zero-point terms. Learned potentials proposed the structures, r²SCAN+rVV10 converged them, and any other method is a single point on those. RPBE has no dispersion term, so can put a state that dispersion binds, as it does a large adsorbed molecule, far too high. This sort missed our check against the temperatures at which chlorosilanes and TiCl₄ begin to etch fluoride powders, which tests only an order. Over 17 cases, the energy of an atom's whole removal from one flat face in r²SCAN+rVV10 put 28 of 38 like pairs (74%) in the measured order, where the mark was 75% and chance gives 50%. Those cases rest on seven slabs, and no other ligand or sort of surface was tested. With two or more ligands on the atom, one search alone can miss a far lower form. "], "members": [{"member": "1", "note": "[surface] + HCl → [Al with 1 Cl] + HF. The whole face can rebuild to a lower form. Its own record lists a doubt.", "r²SCAN+rVV10": 0.24, "HSE06-D3(BJ)": 0.12, "rev-vdW-DF2": 0.24, "RPBE": 0.29, "ωB97M-V": 0.21}, {"member": "2", "note": "[Al with 1 Cl] + HCl → [Al with 2 Cl] + HF. The whole face can rebuild to a lower form. Its own record lists a doubt.", "r²SCAN+rVV10": 0.41, "HSE06-D3(BJ)": 0.22, "rev-vdW-DF2": 0.32, "RPBE": 0.24, "ωB97M-V": 0.36}, {"member": "3", "note": "[Al with 2 Cl] + HCl → [Al with 3 Cl] + HF. With 3 Cl, the Al atom has moved 2.5 Å from its site. By DFT, the surface with 3 Cl on its Al atom and 3 F fewer is metastable by about 0.5 eV. The whole face can rebuild to a lower form. Its own record lists a doubt.", "r²SCAN+rVV10": 0.79, "HSE06-D3(BJ)": 0.7, "rev-vdW-DF2": 0.73, "RPBE": 0.81, "ωB97M-V": 0.67}], "agreement": {"margin": 0.03, "all methods but RPBE": {"on_each_member's_sign": {"agree": 3, "disagree": 0}, "on_each_pair's_order": {"agree": 3, "disagree": 0}}, "all methods": {"on_each_member's_sign": {"agree": 3, "disagree": 0}, "on_each_pair's_order": {"agree": 2, "disagree": 1}}, "HSE06-D3(BJ) against r²SCAN+rVV10": {"on_each_member's_sign": {"agree": 3, "disagree": 0}, "on_each_pair's_order": {"agree": 3, "disagree": 0}, "mean_difference": -0.133, "mean_absolute_difference_as_percent_of_the_mean_size": 27.8, "mean_absolute_difference_in_changes_between_members_as_percent_of_their_mean_size": 18.2}, "rev-vdW-DF2 against r²SCAN+rVV10": {"on_each_member's_sign": {"agree": 3, "disagree": 0}, "on_each_pair's_order": {"agree": 3, "disagree": 0}, "mean_difference": -0.05, "mean_absolute_difference_as_percent_of_the_mean_size": 10.4, "mean_absolute_difference_in_changes_between_members_as_percent_of_their_mean_size": 16.4}, "ωB97M-V against r²SCAN+rVV10": {"on_each_member's_sign": {"agree": 3, "disagree": 0}, "on_each_pair's_order": {"agree": 3, "disagree": 0}, "mean_difference": -0.0667, "mean_absolute_difference_as_percent_of_the_mean_size": 13.9, "mean_absolute_difference_in_changes_between_members_as_percent_of_their_mean_size": 16.4}, "RPBE against r²SCAN+rVV10": {"on_each_member's_sign": {"agree": 3, "disagree": 0}, "on_each_pair's_order": {"agree": 2, "disagree": 1}, "mean_difference": -0.0333, "mean_absolute_difference_as_percent_of_the_mean_size": 16.7, "mean_absolute_difference_in_changes_between_members_as_percent_of_their_mean_size": 40.0}}}, {"quantity": "the energy for the atom to leave with its ligands, in eV", "methods_and_checks": ["A model of a step in thermal atomic layer etching. Materials and reagents are varied systematically, so this pair needn't be a known or workable etch. Each value is the energy of its equation's right side less the left, so a large positive one is a very unfavourable step. What isn't in square brackets is a gas. Each gas is the one written molecule, though some would condense or form dimers, as those of Al and Ga do strongly. Plane-wave PAW DFT, with no zero-point terms. Learned potentials proposed the structures, r²SCAN+rVV10 converged them, and any other method is a single point on those. RPBE has no dispersion term, so can put a state that dispersion binds, as it does a large adsorbed molecule, far too high. This sort missed our check against the temperatures at which chlorosilanes and TiCl₄ begin to etch fluoride powders, which tests only an order. Over 17 cases, the energy of an atom's whole removal from one flat face in r²SCAN+rVV10 put 28 of 38 like pairs (74%) in the measured order, where the mark was 75% and chance gives 50%. Those cases rest on seven slabs, and no other ligand or sort of surface was tested. With two or more ligands on the atom, one search alone can miss a far lower form. "], "members": [{"member": "1", "note": "[Al with 1 Cl] → [vacancy] + AlF₂Cl. The whole face can rebuild to a lower form. Its own record lists a doubt.", "r²SCAN+rVV10": 3.3, "HSE06-D3(BJ)": 3.24, "rev-vdW-DF2": 2.75, "RPBE": 1.66, "ωB97M-V": 3.16}, {"member": "2", "note": "[Al with 2 Cl] → [vacancy] + AlFCl₂. The whole face can rebuild to a lower form. Its own record lists a doubt.", "r²SCAN+rVV10": 3.12, "HSE06-D3(BJ)": 3.18, "rev-vdW-DF2": 2.67, "RPBE": 1.62, "ωB97M-V": 3.02}, {"member": "3", "note": "[Al with 3 Cl] → [vacancy] + AlCl₃. With 3 Cl, the Al atom has moved 2.5 Å from its site. By DFT, the surface with 3 Cl on its Al atom and 3 F fewer is metastable by about 0.5 eV. The whole face can rebuild to a lower form. Its own record lists a doubt.", "r²SCAN+rVV10": 2.56, "HSE06-D3(BJ)": 2.64, "rev-vdW-DF2": 2.18, "RPBE": 1.03, "ωB97M-V": 2.58}], "agreement": {"margin": 0.03, "all methods but RPBE": {"on_each_member's_sign": {"agree": 3, "disagree": 0}, "on_each_pair's_order": {"agree": 3, "disagree": 0}}, "all methods": {"on_each_member's_sign": {"agree": 3, "disagree": 0}, "on_each_pair's_order": {"agree": 3, "disagree": 0}}, "HSE06-D3(BJ) against r²SCAN+rVV10": {"on_each_member's_sign": {"agree": 3, "disagree": 0}, "on_each_pair's_order": {"agree": 3, "disagree": 0}, "mean_difference": 0.0267, "mean_absolute_difference_as_percent_of_the_mean_size": 2.2, "mean_absolute_difference_in_changes_between_members_as_percent_of_their_mean_size": 18.9}, "rev-vdW-DF2 against r²SCAN+rVV10": {"on_each_member's_sign": {"agree": 3, "disagree": 0}, "on_each_pair's_order": {"agree": 3, "disagree": 0}, "mean_difference": -0.46, "mean_absolute_difference_as_percent_of_the_mean_size": 15.4, "mean_absolute_difference_in_changes_between_members_as_percent_of_their_mean_size": 23.0}, "ωB97M-V against r²SCAN+rVV10": {"on_each_member's_sign": {"agree": 3, "disagree": 0}, "on_each_pair's_order": {"agree": 3, "disagree": 0}, "mean_difference": -0.0733, "mean_absolute_difference_as_percent_of_the_mean_size": 2.9, "mean_absolute_difference_in_changes_between_members_as_percent_of_their_mean_size": 21.6}, "RPBE against r²SCAN+rVV10": {"on_each_member's_sign": {"agree": 3, "disagree": 0}, "on_each_pair's_order": {"agree": 3, "disagree": 0}, "mean_difference": -1.56, "mean_absolute_difference_as_percent_of_the_mean_size": 52.0, "mean_absolute_difference_in_changes_between_members_as_percent_of_their_mean_size": 18.9}}}, {"quantity": "the energy of the whole removal from this site, in eV", "methods_and_checks": ["A model of a step in thermal atomic layer etching. Materials and reagents are varied systematically, so this pair needn't be a known or workable etch. Each value is the energy of its equation's right side less the left, so a large positive one is a very unfavourable step. What isn't in square brackets is a gas. Each gas is the one written molecule, though some would condense or form dimers, as those of Al and Ga do strongly. Plane-wave PAW DFT, with no zero-point terms. Learned potentials proposed the structures, r²SCAN+rVV10 converged them, and any other method is a single point on those. RPBE has no dispersion term, so can put a state that dispersion binds, as it does a large adsorbed molecule, far too high. This sort missed our check against the temperatures at which chlorosilanes and TiCl₄ begin to etch fluoride powders, which tests only an order. Over 17 cases, the energy of an atom's whole removal from one flat face in r²SCAN+rVV10 put 28 of 38 like pairs (74%) in the measured order, where the mark was 75% and chance gives 50%. Those cases rest on seven slabs, and no other ligand or sort of surface was tested. With two or more ligands on the atom, one search alone can miss a far lower form. "], "members": [{"member": "1", "note": "[surface] + HCl → [vacancy] + AlF₂Cl + HF. The whole face can rebuild to a lower form. Its own record lists a doubt.", "r²SCAN+rVV10": 3.54, "HSE06-D3(BJ)": 3.37, "rev-vdW-DF2": 3.0, "RPBE": 1.95, "ωB97M-V": 3.37}, {"member": "2", "note": "[surface] + 2 HCl → [vacancy] + AlFCl₂ + 2 HF. The whole face can rebuild to a lower form. Its own record lists a doubt.", "r²SCAN+rVV10": 3.76, "HSE06-D3(BJ)": 3.52, "rev-vdW-DF2": 3.24, "RPBE": 2.15, "ωB97M-V": 3.59}, {"member": "3", "note": "[surface] + 3 HCl → [vacancy] + AlCl₃ + 3 HF. The whole face can rebuild to a lower form. Its own record lists a doubt.", "r²SCAN+rVV10": 3.99, "HSE06-D3(BJ)": 3.68, "rev-vdW-DF2": 3.48, "RPBE": 2.37, "ωB97M-V": 3.81}], "agreement": {"margin": 0.03, "all methods but RPBE": {"on_each_member's_sign": {"agree": 3, "disagree": 0}, "on_each_pair's_order": {"agree": 3, "disagree": 0}}, "all methods": {"on_each_member's_sign": {"agree": 3, "disagree": 0}, "on_each_pair's_order": {"agree": 3, "disagree": 0}}, "HSE06-D3(BJ) against r²SCAN+rVV10": {"on_each_member's_sign": {"agree": 3, "disagree": 0}, "on_each_pair's_order": {"agree": 3, "disagree": 0}, "mean_difference": -0.24, "mean_absolute_difference_as_percent_of_the_mean_size": 6.4, "mean_absolute_difference_in_changes_between_members_as_percent_of_their_mean_size": 31.1}, "rev-vdW-DF2 against r²SCAN+rVV10": {"on_each_member's_sign": {"agree": 3, "disagree": 0}, "on_each_pair's_order": {"agree": 3, "disagree": 0}, "mean_difference": -0.523, "mean_absolute_difference_as_percent_of_the_mean_size": 13.9, "mean_absolute_difference_in_changes_between_members_as_percent_of_their_mean_size": 6.7}, "ωB97M-V against r²SCAN+rVV10": {"on_each_member's_sign": {"agree": 3, "disagree": 0}, "on_each_pair's_order": {"agree": 3, "disagree": 0}, "mean_difference": -0.173, "mean_absolute_difference_as_percent_of_the_mean_size": 4.6, "mean_absolute_difference_in_changes_between_members_as_percent_of_their_mean_size": 2.2}, "RPBE against r²SCAN+rVV10": {"on_each_member's_sign": {"agree": 3, "disagree": 0}, "on_each_pair's_order": {"agree": 3, "disagree": 0}, "mean_difference": -1.61, "mean_absolute_difference_as_percent_of_the_mean_size": 42.7, "mean_absolute_difference_in_changes_between_members_as_percent_of_their_mean_size": 6.7}}}, {"quantity": "the energy to take up the last ligand from another reagent, in eV", "methods_and_checks": ["A model of a step in thermal atomic layer etching. Materials and reagents are varied systematically, so this pair needn't be a known or workable etch. Each value is the energy of its equation's right side less the left, so a large positive one is a very unfavourable step. What isn't in square brackets is a gas. Each gas is the one written molecule, though some would condense or form dimers, as those of Al and Ga do strongly. Plane-wave PAW DFT, with no zero-point terms. Learned potentials proposed the structures, r²SCAN+rVV10 converged them, and any other method is a single point on those. RPBE has no dispersion term, so can put a state that dispersion binds, as it does a large adsorbed molecule, far too high. This sort missed our check against the temperatures at which chlorosilanes and TiCl₄ begin to etch fluoride powders, which tests only an order. Over 17 cases, the energy of an atom's whole removal from one flat face in r²SCAN+rVV10 put 28 of 38 like pairs (74%) in the measured order, where the mark was 75% and chance gives 50%. Those cases rest on seven slabs, and no other ligand or sort of surface was tested. With two or more ligands on the atom, one search alone can miss a far lower form. "], "members": [{"member": "1", "note": "[surface] + SiCl₄ → [Al with 1 Cl] + SiFCl₃. The whole face can rebuild to a lower form. Its own record lists a doubt.", "r²SCAN+rVV10": -0.31, "HSE06-D3(BJ)": -0.31, "rev-vdW-DF2": -0.23, "RPBE": -0.17, "ωB97M-V": -0.32}, {"member": "2", "note": "[Al with 1 Cl] + SiCl₄ → [Al with 2 Cl] + SiFCl₃. The whole face can rebuild to a lower form. Its own record lists a doubt.", "r²SCAN+rVV10": -0.14, "HSE06-D3(BJ)": -0.21, "rev-vdW-DF2": -0.16, "RPBE": -0.22, "ωB97M-V": -0.16}, {"member": "3", "note": "[Al with 2 Cl] + SiCl₄ → [Al with 3 Cl] + SiFCl₃. With 3 Cl, the Al atom has moved 2.5 Å from its site. By DFT, the surface with 3 Cl on its Al atom and 3 F fewer is metastable by about 0.5 eV. The whole face can rebuild to a lower form. Its own record lists a doubt.", "r²SCAN+rVV10": 0.25, "HSE06-D3(BJ)": 0.26, "rev-vdW-DF2": 0.25, "RPBE": 0.35, "ωB97M-V": 0.15}], "agreement": {"margin": 0.03, "all methods but RPBE": {"on_each_member's_sign": {"agree": 3, "disagree": 0}, "on_each_pair's_order": {"agree": 3, "disagree": 0}}, "all methods": {"on_each_member's_sign": {"agree": 3, "disagree": 0}, "on_each_pair's_order": {"agree": 2, "disagree": 1}}, "HSE06-D3(BJ) against r²SCAN+rVV10": {"on_each_member's_sign": {"agree": 3, "disagree": 0}, "on_each_pair's_order": {"agree": 3, "disagree": 0}, "mean_difference": -0.02, "mean_absolute_difference_as_percent_of_the_mean_size": 11.4, "mean_absolute_difference_in_changes_between_members_as_percent_of_their_mean_size": 14.3}, "rev-vdW-DF2 against r²SCAN+rVV10": {"on_each_member's_sign": {"agree": 3, "disagree": 0}, "on_each_pair's_order": {"agree": 3, "disagree": 0}, "mean_difference": 0.02, "mean_absolute_difference_as_percent_of_the_mean_size": 14.3, "mean_absolute_difference_in_changes_between_members_as_percent_of_their_mean_size": 17.9}, "ωB97M-V against r²SCAN+rVV10": {"on_each_member's_sign": {"agree": 3, "disagree": 0}, "on_each_pair's_order": {"agree": 3, "disagree": 0}, "mean_difference": -0.0433, "mean_absolute_difference_as_percent_of_the_mean_size": 18.6, "mean_absolute_difference_in_changes_between_members_as_percent_of_their_mean_size": 16.1}, "RPBE against r²SCAN+rVV10": {"on_each_member's_sign": {"agree": 3, "disagree": 0}, "on_each_pair's_order": {"agree": 2, "disagree": 1}, "mean_difference": 0.0533, "mean_absolute_difference_as_percent_of_the_mean_size": 45.7, "mean_absolute_difference_in_changes_between_members_as_percent_of_their_mean_size": 39.3}}}, {"quantity": "the energy of the whole removal from this site by that reagent, in eV", "methods_and_checks": ["A model of a step in thermal atomic layer etching. Materials and reagents are varied systematically, so this pair needn't be a known or workable etch. Each value is the energy of its equation's right side less the left, so a large positive one is a very unfavourable step. What isn't in square brackets is a gas. Each gas is the one written molecule, though some would condense or form dimers, as those of Al and Ga do strongly. Plane-wave PAW DFT, with no zero-point terms. Learned potentials proposed the structures, r²SCAN+rVV10 converged them, and any other method is a single point on those. RPBE has no dispersion term, so can put a state that dispersion binds, as it does a large adsorbed molecule, far too high. This sort missed our check against the temperatures at which chlorosilanes and TiCl₄ begin to etch fluoride powders, which tests only an order. Over 17 cases, the energy of an atom's whole removal from one flat face in r²SCAN+rVV10 put 28 of 38 like pairs (74%) in the measured order, where the mark was 75% and chance gives 50%. Those cases rest on seven slabs, and no other ligand or sort of surface was tested. With two or more ligands on the atom, one search alone can miss a far lower form. "], "members": [{"member": "1", "note": "[surface] + SiCl₄ → [vacancy] + AlF₂Cl + SiFCl₃. The whole face can rebuild to a lower form. Its own record lists a doubt.", "r²SCAN+rVV10": 2.99, "HSE06-D3(BJ)": 2.93, "rev-vdW-DF2": 2.52, "RPBE": 1.49, "ωB97M-V": 2.85}, {"member": "2", "note": "[surface] + 2 SiCl₄ → [vacancy] + AlFCl₂ + 2 SiFCl₃. The whole face can rebuild to a lower form. Its own record lists a doubt.", "r²SCAN+rVV10": 2.67, "HSE06-D3(BJ)": 2.65, "rev-vdW-DF2": 2.28, "RPBE": 1.23, "ωB97M-V": 2.54}, {"member": "3", "note": "[surface] + 3 SiCl₄ → [vacancy] + AlCl₃ + 3 SiFCl₃. The whole face can rebuild to a lower form. Its own record lists a doubt.", "r²SCAN+rVV10": 2.36, "HSE06-D3(BJ)": 2.38, "rev-vdW-DF2": 2.04, "RPBE": 0.99, "ωB97M-V": 2.25}], "agreement": {"margin": 0.03, "all methods but RPBE": {"on_each_member's_sign": {"agree": 3, "disagree": 0}, "on_each_pair's_order": {"agree": 3, "disagree": 0}}, "all methods": {"on_each_member's_sign": {"agree": 3, "disagree": 0}, "on_each_pair's_order": {"agree": 3, "disagree": 0}}, "HSE06-D3(BJ) against r²SCAN+rVV10": {"on_each_member's_sign": {"agree": 3, "disagree": 0}, "on_each_pair's_order": {"agree": 3, "disagree": 0}, "mean_difference": -0.02, "mean_absolute_difference_as_percent_of_the_mean_size": 1.2, "mean_absolute_difference_in_changes_between_members_as_percent_of_their_mean_size": 12.7}, "rev-vdW-DF2 against r²SCAN+rVV10": {"on_each_member's_sign": {"agree": 3, "disagree": 0}, "on_each_pair's_order": {"agree": 3, "disagree": 0}, "mean_difference": -0.393, "mean_absolute_difference_as_percent_of_the_mean_size": 14.7, "mean_absolute_difference_in_changes_between_members_as_percent_of_their_mean_size": 23.8}, "ωB97M-V against r²SCAN+rVV10": {"on_each_member's_sign": {"agree": 3, "disagree": 0}, "on_each_pair's_order": {"agree": 3, "disagree": 0}, "mean_difference": -0.127, "mean_absolute_difference_as_percent_of_the_mean_size": 4.7, "mean_absolute_difference_in_changes_between_members_as_percent_of_their_mean_size": 4.8}, "RPBE against r²SCAN+rVV10": {"on_each_member's_sign": {"agree": 3, "disagree": 0}, "on_each_pair's_order": {"agree": 3, "disagree": 0}, "mean_difference": -1.44, "mean_absolute_difference_as_percent_of_the_mean_size": 53.7, "mean_absolute_difference_in_changes_between_members_as_percent_of_their_mean_size": 20.6}}}]}